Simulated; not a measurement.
{"formula": "FeNi2Pt9", "space_group": "P4/mmm", "property": "Bader charges", "method": {"name": "r²SCAN, with Bader's analysis of the density", "program": "our DFT code", "known_error": "In our tests on over 100 crystals, our DFT code's and VASP's mean charges of an element differed by 0.01 e in the median, and by about 0.3 e at most, in perchlorates, where our DFT code's match a calculation with all the electrons."}, "notes": ["Sites are numbered by element in the order of the structure's list, and are given only where an element's atoms differ by 0.05 e or more.", "A Bader charge is not an oxidation state: in a salt it's usually smaller, and in an alloy it also counts how the atoms share the space.", "Our own script averages the atoms' charges, and gives any maximum of the density on a bond between two like atoms of a non-metal or metalloid to those atoms.", "Electrons between the atoms, as in an electride, count as an atom's unless the density has a maximum there.", "The values leave out spin–orbit coupling.", "The remaining notes are on the crystal's structure and ground state.", "r²SCAN puts the magnetic metals Cr, Fe and Co too low in energy beside many of their compounds, so one that has been made can seem unstable, most of all where that element is among its competing phases.", "r²SCAN can give a metal moments that are too large, or that the real one lacks, and can choose the wrong order."], "values": {"mean_charges_e": {"Fe": 1.06, "Ni": 0.54, "Pt": -0.24}, "charges_of_unlike_sites_e": {"Pt1": -0.32, "Pt2": -0.19, "Pt3": -0.2, "Pt4": -0.26}, "mean_basin_volumes_Å3": {"Fe": 9.3, "Ni": 10.0, "Pt": 16.0}}, "structure": {"cell": {"a": 3.865, "c": 11.579}, "sites": [["Fe", "1a", 0, 0, 0], ["Ni", "2g", 0, 0, 0.3371], ["Pt", "1c", 0.5, 0.5, 0], ["Pt", "2e", 0, 0.5, 0.5], ["Pt", "2h", 0.5, 0.5, 0.3332], ["Pt", "4i", 0, 0.5, 0.1667]], "relaxed_in": "r²SCAN", "starting_structure": "a calculated one from the Alexandria database"}, "ground_state": {"method": "r²SCAN", "program": "our DFT code", "energy_above_hull_meV_per_atom": 20, "magnetic_order": "ferromagnetic"}, "run_times": {"this_property": ["Our DFT code, r²SCAN single point with Bader charges (12 atoms, 486 k-points, spin-polarised): 89 s on 16 vCPUs (Intel Xeon)."]}}